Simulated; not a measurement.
{"formula": "K2CrAs2", "space_group": "Ibam", "property": "relaxed structure and formation energy", "method": {"name": "r²SCAN+rVV10", "program": "dft"}, "notes": ["A learned potential took the relaxation's first steps, and DFT finished it. No distortion of lower symmetry was looked for, except any that an order of spins or orbitals brings, so the crystal may be unstable against one.", "The hull is built from a list of measured and predicted phases of these elements, in the same method. Most of those were relaxed by a learned potential and then loosely by DFT, which in a few left the potential's cell as it was.", "In our tests the cohesive energies of 22 transition metals missed by 0.4 eV per atom on average, and a compound carries its elements' errors in proportion.", "The states at the Fermi level are averaged over about 0.1 eV.", "Our list of phases has no other structure of this formula, so none was compared.", "r²SCAN puts the magnetic metals Cr, Fe and Co too low in energy beside many of their compounds, so one that has been made can seem unstable, most of all where that element is among its competing phases. In our tests, the formation energies of CoSb, Co₂P, Zr₂Co, HfCo₂, FeGe, FeSi and Cr₃Si lay about 0.1 to 0.2 eV per atom above measured ones, but those of Pt's alloys with Cr or Fe (CrPt₃, FePt, FePt₃ and Fe₃Pt) lay about as far below.", "r²SCAN+rVV10 can give a metal moments that are too large, or that the real one lacks, and can choose the wrong order."], "caution": "Some of these results are doubtful; see the notes after them.", "structure": {"cell": {"a": 7.043, "b": 13.219, "c": 6.327}, "sites": [["K", "8j", 0.1579, 0.3498, 0], ["Cr", "4a", 0, 0, 0.25], ["As", "8j", 0.1806, 0.0975, 0]], "relaxed_in": "r²SCAN+rVV10", "before_relaxation": {"source": "a calculated one from the Open Quantum Materials Database", "space_group": "Ibam", "cell": {"a": 7.185, "b": 13.359, "c": 6.316}, "sites": [["K", "8j", 0.1595, 0.3521, 0], ["Cr", "4a", 0, 0, 0.25], ["As", "8j", 0.174, 0.0978, 0]]}}, "values": {"formation_energy_eV_per_atom": -0.471, "energy_above_hull_meV_per_atom": 43, "cohesive_energy_eV_per_atom": 2.81, "band_gap_eV": 0.0, "states_at_fermi_level_per_eV_per_atom": 0.73, "unenhanced_sommerfeld_coefficient_mJ_per_K2_per_mol_of_atoms": 1.71, "density_g_per_cm3": 3.16, "volume_Å3_per_atom": 29.46, "magnetic_order": "ferromagnetic", "kind_of_order_is_decided_in_this_method": false, "net_moment_μB_per_formula_unit": 2.0, "dimensions_of_bonding": 3, "is_polar": false, "nearest_neighbours_Å": {"Cr–As": 2.4, "K–As": 3.34}, "neighbours": {"K": "6 As at 3.34 to 3.75 Å and 2 Cr at 3.50 Å", "Cr": "4 As at 2.40 Å [CrAs₄ tetrahedron, angles 98 to 116°]", "As": "2 Cr at 2.40 Å (82° apart) and 6 K at 3.34 to 3.75 Å"}, "shortest_distances_of_other_pairs_Å": {"Cr–Cr": 3.16, "K–K": 3.87}, "lowest_mixture_of_other_formulas": [{"formula": "K3Cr2As3", "space_group": "P2_1/m", "share_of_atoms": 0.8, "formation_energy_eV_per_atom": -0.495, "structure_is_from": "our own calculations"}, {"formula": "KAs", "space_group": "P2_12_12_1", "share_of_atoms": 0.2, "formation_energy_eV_per_atom": -0.592, "structure_is_from": "the Materials Project"}], "energy_above_that_mixture_meV_per_atom": 43}, "notes_on_the_results": {"notes": ["Through its 4 As, Cr shares edges with 2 Cr. That count leaves out K.", "The formation energy is relative to bcc K, antiferromagnetic bcc Cr and grey As.", "The relaxed crystal is itself among the listed phases, one from OQMD.", "The magnetic order is undecided, since the lowest states are too close to rank with confidence."], "on_the_method": {"known_error": "On compounds with a large volume per atom in our tests, it missed measured formation enthalpies by 0.06 eV per atom and volumes by 1.7% on average. Its competing phases and elements may have used any of our builds. Put on one zero, their energies agreed within 0.13 meV per atom in nine of ten, but about one magnetic run in fifty ended in another state."}}, "run_times": {"relaxation_and_ground_state": ["The learned potential PET-OMat, first guess at the structure, which DFT may not use (10 atoms): 5 s on 4 vCPUs (AMD EPYC).", "r²SCAN+rVV10 single point, 2 runs (10 atoms): 7 s (147 k-points, light settings) and 9 s (32 k-points, spin-polarised) on 4 vCPUs (AMD EPYC).", "r²SCAN+rVV10 single point, 20 runs: from 7 s (20 atoms, 80 k-points, spin-polarised, light settings) to 2.7 min (40 atoms, 128 k-points, spin-polarised) on 16 vCPUs, summing to 11 min.", "r²SCAN+rVV10 relaxation, 5 runs: from 5 s (10 atoms, 147 k-points, 2 steps) to 50 s (10 atoms, 320 k-points, spin-polarised, 4 steps) on 16 vCPUs, summing to 2.3 min.", "r²SCAN+rVV10 single point with band energies, 2 runs (10 atoms, 8×8×8 k-mesh, spin-polarised): 29 s (bands at 12 k-points) and 51 s (bands at 132 k-points) on 16 vCPUs.", "Together these used 3.9 vCPU-hours."]}}